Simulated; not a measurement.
{"formula": "LaCu2In4", "space_group": "Pnma", "property": "orbital make-up of the electronic states", "method": {"name": "r²SCAN, with Löwdin's projections of the states", "program": "our DFT code", "known_error": "In our tests on 61 crystals, our DFT code and VASP agreed within 0.05 eV on a centre and 1 point on a share nine times in ten, but another choice of orbitals often changes a share by 10 to 60% of itself, and typically moves a centre by 0.1 eV, or by 0.3 for an early metal's d and 0.7 for a metal's p."}, "notes": ["Our DFT code projects the states on free atoms' orbitals, made orthogonal by Löwdin's method, and our own script averages over energy, so counts and shares are approximate.", "A shell's centre is the mean energy of the middle 80% of its filled states, over all its element's atoms, and its marks are the means around their 10% and 90% points. Its count includes its share of the bonds, so a formally empty shell has one too.", "Energies are from the Fermi level, and states are counted down to −12 eV, or −17 for La 5d, In 5s and In 5p. A shell may have gaps between its marks, so its centre is a mean and needn't be a level. Weight in a distant band can pull a mark far out, and the centre too.", "Densities of states are of both spins, and are converged to about 5%, except beside narrow peaks and in dips. Those at the Fermi level are averaged over about 0.1 eV, so beside a steep edge they take in its tail.", "The rest of the states lies in shells that aren't named, such as most elements' outer s, or in no orbital, as between the atoms. Most metals' empty p shells aren't projected on, so their neighbours' counts and shares take in part of that weight.", "The d shell of La is wide enough to take in part of the neighbours' states, so its weight in the filled states and at the Fermi level can be too high.", "The f shell of La is empty in the free atom, so its count is mixed in from other states, and its weight in the filled states and at the Fermi level depends much on the projection.", "These states are calculated without spin–orbit coupling, which would split In 5p."], "structure": {"cell": {"a": 18.249, "b": 4.64, "c": 7.145}, "sites": [["La", "4c", 0.1367, 0.25, 0.0111], ["Cu", "4c", 0.2191, 0.25, 0.5268], ["Cu", "4c", 0.462, 0.25, 0.7388], ["In", "4c", 0.073, 0.25, 0.5033], ["In", "4c", 0.3044, 0.25, 0.2228], ["In", "4c", 0.3163, 0.25, 0.8173], ["In", "4c", 0.4674, 0.25, 0.3282]], "relaxed_in": "r²SCAN", "starting_structure": "a calculated one from the Alexandria database"}, "values": {"filled_shells": {"La 5d": {"electrons_per_atom": 2.4, "centre_eV": -2.52, "lower_mark_eV": -6.3, "upper_mark_eV": -0.4}, "La 4f": {"electrons_per_atom": 0.2, "centre_eV": -1.44, "lower_mark_eV": -4.0, "upper_mark_eV": -0.2}, "Cu 3d": {"electrons_per_atom": 9.7, "centre_eV": -3.3, "lower_mark_eV": -3.9, "upper_mark_eV": -2.6}, "In 5s": {"electrons_per_atom": 1.2, "centre_eV": -5.63, "lower_mark_eV": -8.5, "upper_mark_eV": -1.7}, "In 5p": {"electrons_per_atom": 2.1, "centre_eV": -3.08, "lower_mark_eV": -7.1, "upper_mark_eV": -0.7}}, "states_at_the_fermi_level_per_eV_per_atom": 0.31, "mean_states_per_eV_per_atom_in_ranges_from_the_fermi_level": {"−1.5 to 0 eV": 0.42, "−0.3 to 0 eV": 0.33, "0 to 0.3 eV": 0.31, "0 to 1.5 eV": 0.44}, "shares_at_the_fermi_level_percent": {"In 5p": 45, "La 5d": 25, "In 5s": 12, "Cu 3d": 6, "La 4f": 4, "the rest": 8}, "states_at_the_fermi_level_per_eV_per_atom_of_its_element": {"La 5d": 0.54, "La 4f": 0.096, "Cu 3d": 0.07, "In 5s": 0.063, "In 5p": 0.24}}, "ground_state": {"method": "r²SCAN", "program": "our DFT code", "energy_above_hull_meV_per_atom": 31, "magnetic_order": "none"}, "notes_on_the_results": {"notes": ["Within 1.5 eV of the Fermi level the density of states, per eV and atom and averaged over about 0.1 eV, is highest (0.79) at +1.40 eV. Within 1.5 eV of the Fermi level it is lowest (0.24) at +0.45 eV."]}, "run_times": {"this_property": ["Our DFT code, r²SCAN single point with density of states (28 atoms, 120 k-points, 504-point k-mesh for the density of states): 5.1 min on 16 vCPUs (Intel Xeon)."]}}